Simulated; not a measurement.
{"formula": "SrBi2Te4", "space_group": "R-3m", "property": "surface energy and band edges", "of": {"face": "(0 0 0 1)", "termination": "Te, with Bi at 1.65 Å beneath it as cut"}, "method": {"name": "r²SCAN+rVV10 on a slab, with HSE06 for the band edges that are marked so", "program": "dft", "known_error": "In our tests on ten faces, ionisation energies were on average 0.4 eV off in HSE06 and 0.8 in r²SCAN, and up to 1.1 and 1.7 too low (MgO), and seven faces' affinities 0.3 and 0.4 eV off on average, and up to 0.9 and 1.2; the surface energy is untested."}, "notes": ["Layers, chains or molecules can stay where the learned potential left them, with forces under the limit, so the outer atoms' moves are unsure.", "The cut breaks no bond between nearest neighbours.", "The slab is bare and stoichiometric. A learned potential (PET-OMat) chose its cut and starting positions, from which r²SCAN+rVV10 relaxed it, with its middle held. A reconstruction may have been missed.", "The remaining notes are on the crystal's structure and ground state.", "Without spin–orbit coupling, the gap in r²SCAN+rVV10 of a compound of Pb, Bi or Po can be far wider than the real one, as it is in PbTe and Bi₂Te₃.", "With spin–orbit coupling a gap in r²SCAN+rVV10 is usually too narrow, so it needn't be nearer the real one than the gap without."], "caution": "Some of these results are doubtful; see the notes after them.", "structure": {"cell": {"a": 4.482, "c": 43.178}, "sites": [["Sr", "3a", 0, 0, 0], ["Bi", "6c", 0, 0, 0.4273], ["Te", "6c", 0, 0, 0.1322], ["Te", "6c", 0, 0, 0.2864]], "relaxed_in": "r²SCAN+rVV10", "starting_structure": "a calculated one, made by putting other elements into a structure from the Materials Project or the Crystallography Open Database and relaxing it with the learned potential PET-OMat", "slab": {"atoms": 14, "thickness_A": 28.8, "surface_cell": {"a": 4.48, "b": 4.48, "gamma": 120.0}}}, "values": {"surface_energy_J_per_m2": 0.15, "cleavage_energy_meV_per_A2": 18.5, "ionisation_energy_eV": 5.33, "electron_affinity_eV": 4.43, "ionisation_energy_hse06_eV": 5.48, "electron_affinity_hse06_eV": 4.36, "gap_at_face_eV": 0.91, "tensile_surface_stress_averaged_over_directions_N_per_m": 0.2, "outer_atoms_move_out_from_slab_middle_A": {"Te": 0.0}}, "ground_state": {"method": "r²SCAN+rVV10", "program": "dft", "energy_above_hull_meV_per_atom": 39, "magnetic_order": "none"}, "notes_on_the_results": {"notes": ["The values leave out spin–orbit coupling, which takes the crystal's gap from 0.91 to 0.00 eV, and can move both band edges. If it inverts the bands, the real face may have states that cross the gap."]}, "run_times": {"this_property": ["The learned potential PET-OMat, first guess at the structure, which DFT may not use (7 atoms): 12 s on 4 vCPUs (AMD EPYC).", "The learned potential PET-OMat, screening and relaxations of candidate slabs (at most 128 atoms, 15 faces): 3.7 min on 16 vCPUs (AMD EPYC).", "r²SCAN+rVV10 relaxation in a fixed cell, 2 runs (25 k-points, cell with vacuum): 7 s (7 atoms, 4 steps) and 29 s (14 atoms, 2 steps) on 4 vCPUs.", "r²SCAN+rVV10 single point, 4 runs: from 5 s (7 atoms, 16 k-points, cell with vacuum) to 22 s (14 atoms, 49 k-points, cell with vacuum) on 4 vCPUs (Intel Xeon), summing to 53 s.", "r²SCAN+rVV10 single point with band energies (14 atoms, 49 k-points, bands at 16 k-points, cell with vacuum): 15 s on 16 vCPUs (Intel Xeon).", "r²SCAN+rVV10 single point with band energies (7 atoms, 100 k-points, bands at 1 k-point): 7 s on 4 vCPUs (Intel Xeon 6975P-C).", "HSE06 single point (7 atoms, 100 k-points): 17 s on 16 vCPUs (AMD EPYC).", "HSE06 single point (7 atoms, 16 k-points, cell with vacuum): 8 s on 16 vCPUs (AMD EPYC).", "Together these used 78 vCPU-minutes."]}}